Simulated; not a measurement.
{"formula": "Pr3Pt2", "space_group": "R-3", "property": "Bader charges", "method": {"name": "r²SCAN, with Bader's analysis of the density", "program": "our DFT code", "known_error": "In our tests on ten compounds of lanthanides with 4f in the core, our DFT code's charge on the lanthanide was 0.03 to 0.08 e higher than VASP's, and no other element's differed by more."}, "notes": ["Sites are numbered by element in the order of the structure's list, and are given only where an element's atoms differ by 0.05 e or more.", "A Bader charge is not an oxidation state: in a salt it's usually smaller, and in an alloy it also counts how the atoms share the space.", "Our own script averages the atoms' charges, and gives any maximum of the density on a bond between two like atoms of a non-metal or metalloid to those atoms.", "Electrons between the atoms, as in an electride, count as an atom's unless the density has a maximum there.", "The values leave out spin–orbit coupling.", "The remaining notes are on the crystal's structure and ground state.", "Pr is calculated as trivalent, with its 4f electrons held in the core, so their moment and levels are left out. Its PAW file is pslibrary's, regenerated with an added f projector that was set by agreement with VASP.", "The ground state's values with spin–orbit coupling are our DFT code's without it, plus the changes that VASP finds in r²SCAN, since our DFT code can't add it with our PAW files that hold 4f electrons in the core."], "structure": {"cell": {"a": 9.056, "c": 17.221}, "sites": [["Pr", "3a", 0, 0, 0], ["Pr", "6c", 0, 0, 0.1994], ["Pr", "18f", 0.0127, 0.2589, 0.5919], ["Pt", "18f", 0.018, 0.6126, 0.5703]], "relaxed_in": "r²SCAN", "starting_structure": "a calculated one from the Materials Project"}, "values": {"mean_charges_e": {"Pr": 1.29, "Pt": -1.93}, "charges_of_unlike_sites_e": {"Pr1": 1.32, "Pr2": 1.34, "Pr3": 1.27}, "mean_basin_volumes_Å3": {"Pr": 24.1, "Pt": 31.9}}, "ground_state": {"method": "r²SCAN", "program": "our DFT code", "energy_above_hull_meV_per_atom": 9, "magnetic_order_without_4f_moments": "none"}, "run_times": {"this_property": ["Our DFT code, r²SCAN single point with Bader charges (15 atoms, 324 k-points): 27 s on 16 vCPUs (AMD EPYC)."]}}